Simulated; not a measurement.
{"formula": "LaRu4As12", "space_group": "Im-3", "property": "Mössbauer parameters", "of": {"nucleus": "99Ru"}, "method": {"name": "r²SCAN", "program": "dft", "known_error": "In our tests its isomer shifts missed 11 measured ones by 0.06 mm/s on average, of a range of 1.9."}, "notes": ["The parameters are for atoms at rest. Velocities are for the γ ray of 89.4 keV. The coupling is eQVzz, for the excited level's tabulated quadrupole moment Q of +231 mb (Stone, IAEA, INDC(NDS)-0833, 2021).", "The isomer shift is against Ru metal, from the density at the nucleus by a straight line that is fitted to the measured shifts of 11 sites. Four of those are complex ions, which we calculated in salts of our own choice. We haven't compared this nucleus's calculated couplings with measured ones."], "values": {"sites": {"Ru": {"isomer_shift_mm_per_s": -0.38, "quadrupole_coupling_mm_per_s": 0.46, "Vzz_1e21_V_per_m2": 6.0, "asymmetry": 0, "Vzz_axis": "along ⟨111⟩"}}}, "structure": {"cell": {"a": 8.545}, "sites": [["La", "2a", 0, 0, 0], ["Ru", "8c", 0.25, 0.25, 0.25], ["As", "24g", 0, 0.15, 0.3502]], "relaxed_in": "r²SCAN", "starting_structure": "a calculated one from the Open Quantum Materials Database"}, "ground_state": {"method": "r²SCAN", "program": "dft", "energy_above_hull_meV_per_atom": 0, "magnetic_order": "none"}, "notes_on_the_results": {"notes": ["By Löwdin's projections, Ru's d orbitals hold 7.47 electrons, and dxy + dx²−y² − (dxz + dyz)/2 − dz² is −0.01, with z along the axis of Vzz. These counts move charge from anions to cations, so they compare only between sites with like neighbours, and to about 0.03 electron. A positive imbalance makes Vzz more positive, but uneven p orbitals, which aren't counted, often outweigh it."]}, "run_times": {"this_property": ["r²SCAN single point with electric field gradients (17 atoms, 9×9×9 k-mesh): 11 s on 16 vCPUs (AMD EPYC).", "r²SCAN single point with electric field gradients (17 atoms, 256 k-points): 16 s on 4 vCPUs (AMD EPYC).", "r²SCAN single point (17 atoms, 256 k-points): 43 s on 4 vCPUs (Intel Xeon).", "Together these used 6.9 vCPU-minutes."]}}